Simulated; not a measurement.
{"formula": "CsPbCl3", "space_group": "Pm-3m", "property": "the elastic constants, and the bulk, shear and Young's moduli", "method": {"name": "small strains, starting from the crystal as relaxed in rVV10", "program": "VASP 6.6.1", "run_in": "rVV10", "as_run": ["VASP strained the relaxed crystal, in rVV10."], "in_general": "The cell is strained slightly along each independent direction, its atoms are relaxed, and the elastic constants are read from the stresses, in the ground state's own method and magnetic order. The moduli are Hill's means for a dense polycrystal at 0 K. They say how a perfect crystal gives at first, and nothing of when it yields or breaks. Our DFT code, VASP or ABINIT gives the forces and stresses, and our own scripts fit the constants to them. Outside our DFT code they also relax the atoms, and they correct VASP's stress for its cutoff."}, "notes": ["VASP strained the relaxed crystal, in rVV10."], "caution": "Some of these results are doubtful; see the notes after them.", "structure": {"cell": {"a": 5.676}, "sites": [["Cs", "1a", 0, 0, 0], ["Pb", "1b", 0.5, 0.5, 0.5], ["Cl", "3c", 0, 0.5, 0.5]], "relaxed_in": "rVV10", "starting_structure": "a calculated one from the Materials Project"}, "values": {"bulk_modulus_in_GPa": 25, "shear_modulus_in_GPa": 10, "Young's_modulus_in_GPa": 26}, "notes_on_the_results": {"notes": ["Elastic constants in GPa (atoms relaxed under strains of about 1%): C₁₁ = 59.8, C₁₂ = 8.3, C₄₄ = 4.5.", "A polycrystal, by Hill's mean: bulk modulus 25.5 GPa, shear modulus 9.8 GPa, Young's modulus 26.2 GPa, Poisson's ratio 0.33. The crystal is so anisotropic that the mean is only a rough guide, since Reuss's and Voigt's bounds put the shear modulus between 6.7 and 13.0 GPa."]}, "run_times": {"this_calculation": ["The learned potential PET-OMat, finite-difference Hessian to precondition DFT's relaxation, 2 runs (5 atoms): 1 s each on 4 vCPUs (AMD EPYC).", "VASP, rVV10 relaxation in a fixed cell for the elastic constants, 2 runs (5 atoms, 5×5×5 k-mesh, 1 step): 47 to 50 s each on 16 vCPUs (AMD EPYC).", "Together these used 26 vCPU-minutes."]}}